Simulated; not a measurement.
{"formula": "K2TlCeS4", "space_group": "P2/m", "property": "orbital make-up of the electronic states", "method": {"name": "r²SCAN+rVV10, with Löwdin's projections of the states", "program": "our DFT code", "known_error": "In our tests on 61 crystals, our DFT code and VASP agreed within 0.05 eV on a centre and 1 point on a share nine times in ten, but another choice of orbitals often changes a share by 10 to 60% of itself, and typically moves a centre by 0.1 eV, or by 0.3 for an early metal's d and 0.7 for a metal's p."}, "notes": ["Our DFT code projects the states on free atoms' orbitals, made orthogonal by Löwdin's method, and our own script averages over energy, so counts and shares are approximate.", "A shell's centre is the mean energy of the middle 80% of its filled states, over all its element's atoms, and its marks are the means around their 10% and 90% points. Its count includes its share of the bonds, so a formally empty shell has one too.", "Energies are from the Fermi level, and states are counted down to −12 eV, or −17 for K 3p, Tl 6s, Tl 6p, Ce 5d and S 3p. A shell may have gaps between its marks, so its centre is a mean and needn't be a level. Weight in a distant band can pull a mark far out, and the centre too.", "Densities of states are of both spins, and are converged to about 5%, except beside narrow peaks and in dips. Those at the Fermi level are averaged over about 0.1 eV, so beside a steep edge they take in its tail.", "The empty d shell of K isn't projected on, though those of Ca, Sr and Ba are. So the other atoms' figures take in part of that weight, and can read up to about a fifth higher than they would beside one of those three.", "The rest of the states lies in shells that aren't named, such as most elements' outer s, or in no orbital, as between the atoms. Most metals' empty p shells aren't projected on, so their neighbours' counts and shares take in part of that weight.", "The d shell of Ce is wide enough to take in part of the neighbours' states, so its weight in the filled states and at the Fermi level can be too high.", "These states are calculated without spin–orbit coupling, which would split Ce 4f and Tl 6p.", "The remaining notes are on the crystal's structure and ground state.", "r²SCAN leaves the 4f electron of trivalent Ce at the Fermi level, which can make an insulator a metal. A partly filled 4f shell has several states in r²SCAN, and a calculation can end in one that is up to 0.1 eV per atom above the lowest.", "r²SCAN+rVV10 can give a metal moments that are too large, or that the real one lacks, and can choose the wrong order."], "caution": "The crystal's structure or ground state is in some doubt; see the notes after the results.", "values": {"filled_shells": {"K 3p": {"electrons_per_atom": 6.0, "centre_eV": -14.0, "lower_mark_eV": -14.2, "upper_mark_eV": -13.6}, "Tl 6s": {"electrons_per_atom": 1.3, "centre_eV": -6.34, "lower_mark_eV": -9.8, "upper_mark_eV": -3.1}, "Tl 6p": {"electrons_per_atom": 1.4, "centre_eV": null, "lower_mark_eV": null, "upper_mark_eV": -2.7}, "Ce 5d": {"electrons_per_atom": 1.8, "centre_eV": null, "lower_mark_eV": null, "upper_mark_eV": -2.1}, "Ce 4f": {"electrons_per_atom": 1.1, "centre_eV": -0.64, "lower_mark_eV": -2.2, "upper_mark_eV": 0.0}, "S 3p": {"electrons_per_atom": 4.8, "centre_eV": -2.53, "lower_mark_eV": -4.1, "upper_mark_eV": -1.7}}, "states_at_the_fermi_level_per_eV_per_atom": 0.75, "mean_states_per_eV_per_atom_in_ranges_from_the_fermi_level": {"−1.5 to 0 eV": 0.097, "−0.3 to 0 eV": 0.41, "0 to 0.3 eV": 0.37, "0 to 1.5 eV": 0.72}, "shares_at_the_fermi_level_percent": {"Ce 4f": 78, "S 3p": 9, "Tl 6s": 8, "Ce 5d": 3, "the rest": 2}, "states_at_the_fermi_level_per_eV_per_atom_of_its_element": {"Tl 6s": 0.48, "Tl 6p": 0.007, "Ce 5d": 0.17, "Ce 4f": 4.65, "S 3p": 0.14}}, "structure": {"cell": {"a": 7.103, "b": 4.093, "c": 7.727, "beta": 108.73}, "sites": [["K", "1a", 0, 0, 0], ["K", "1e", 0.5, 0.5, 0], ["Tl", "1f", 0, 0.5, 0.5], ["Ce", "1g", 0.5, 0, 0.5], ["S", "2m", 0.2316, 0, 0.7057], ["S", "2n", 0.269, 0.5, 0.2864]], "relaxed_in": "r²SCAN+rVV10", "starting_structure": "a calculated one from the Alexandria database"}, "ground_state": {"method": "r²SCAN+rVV10", "program": "our DFT code", "energy_above_hull_meV_per_atom": 56, "magnetic_order": "ferromagnetic", "kind_of_order_is_decided_in_this_method": false}, "notes_on_the_results": {"notes": ["Part of Tl 6p lies far down, among the s bands, which pull its lower mark down to −12.8 eV, and can pull its centre too, which comes out at −5.78 eV, so neither is given as a value.", "Part of Ce 5d lies far down, among the s bands, which pull its lower mark down to −12.4 eV, and can pull its centre too, which comes out at −4.19 eV, so neither is given as a value.", "Within 1.5 eV of the Fermi level the density of states, per eV and atom and averaged over about 0.1 eV, is highest (3.41) at the upper end of that range. Unaveraged, it is under 0.002, as in a gap or a very light band, from about −1.37 to −0.47 eV.", "The remaining notes are on the crystal's structure and ground state.", "The magnetic order is undecided, since the lowest states are too close to rank with confidence."]}, "run_times": {"this_property": ["Our DFT code, r²SCAN+rVV10 single point with density of states (8 atoms, 270 k-points, 1,440-point k-mesh for the density of states, spin-polarised): 1.8 min on 16 vCPUs (Intel Xeon)."]}}